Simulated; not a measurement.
{"material": "amorphous Al₅₁Ta₂₅Zr₂₄ oxide", "family": "amorphous high-κ oxides", "design": {"base": "Al", "second": "Zr", "second_percent": 24, "third": "Ta", "third_percent": 25, "fourth": null, "fourth_percent": 0, "nitrogen": 0}, "nominal_atomic_percent": {"Al": 17.77, "O": 65.16, "Ta": 8.71, "Zr": 8.36}, "method": "One cell of this glass, which learned potentials quenched from the melt and DFT then relaxed. One cell's values scatter about the glass's. Springs kept the hot anions from pairing. So fast a quench leaves more disorder than a real glass has, and the composition may really crystallise or unmix. VASP then calculated the cells in r²SCAN+rVV10 at one k-point, without spin. A cell counts as relaxed if no force is over 0.15 eV/Å. A learned potential proposes how the ions follow a strain or a field, and directions in which it slides are pinned. That can leave one cell's modulus a fifth too high. The moduli are Voigt's averages, an upper bound. Neighbours are counted within 1.32 times the cation's usual distance to its three nearest anions, and their means are over the cations. The mean bond length averages each kind of bond's median. The formation energy is from the elements' crystals and molecules, whose runs had their own cutoff and k-meshes, with no correction. The electrons' responses are plain r²SCAN's. The spectrum is of independent electrons on a finer mesh, with the empty bands raised by HSE06's shift. Tauc's line is fitted where α is 30,000 to 200,000 per cm, and no gap is given where it ends well below the cells' lowest transitions. The index is at 633 nm, from ε∞ in a finite field, with that spectrum's dispersion.", "check_against_measurements": {"summary": "Against measurements on dense films and bulk glasses of oxides and oxynitrides, this method's mean error, and its root-mean-square error in a change, were: density 1% low and 5% (45 cases); Young's modulus 18% low and 21% (29 cases); index 1% high and 3% (34 cases); dielectric constant κ 3% low and 37% (76 cases); Tauc gap 13% low and 23% (31 cases, and 1 with no value). Over amorphous materials of all sorts, they were 1% high and 2% for 50 bond lengths, and 1% high and 13% for 53 coordination numbers. No formation energy or thermal conductivity was compared.", "properties": {"density": {"bar": "met", "least_change_taken_as_resolved": "12%"}, "Young's modulus": {"bar": "missed, with an error in a change of 21% (23% among films), against a bar of 11% and 64% for predicting no change", "least_change_taken_as_resolved": "26%"}, "refractive index": {"bar": "missed, with an error in a change of 4.1% among films, against a bar of 3.5% and 19% for predicting no change", "least_change_taken_as_resolved": "7%"}, "dielectric constant κ": {"bar": "missed, with an error in a change of 37% (45% among films), against a bar of 15% and 90% for predicting no change", "least_change_taken_as_resolved": "57%"}, "Tauc gap": {"bar": "missed, with an error in a change of 23%, against a bar of 9% and 39% for predicting no change", "least_change_taken_as_resolved": "26%"}, "mean bond length": {"bar": "missed, with an error in a change of 2.7% among films, against a bar of 2% and 22% for predicting no change", "least_change_taken_as_resolved": "4%"}, "mean coordination number": {"bar": "missed, with an error in a change of 13% (15% among films), against a bar of 10% and 69% for predicting no change", "least_change_taken_as_resolved": "17%"}}}, "atoms_in_the_cell": {"Al": 17, "O": 64, "Ta": 9, "Zr": 8}, "density_g_per_cm3": 5.68, "youngs_modulus_gpa": 161.1, "mean_coordination": 5.5, "mean_bond_length_angstrom": 1.957, "formation_energy_ev_per_atom": -3.281, "static_dielectric_constant": 15.199, "refractive_index": 1.987, "tauc_gap_ev": 5.072, "bulk_modulus_gpa": 128.042, "shear_modulus_gpa": 62.427, "electronic_dielectric_constant": 3.828, "hse06_gap_between_levels_at_gamma_ev": 5.015, "failures": [], "structure_from_the_learned_potential": {"cubic_cell_side_angstrom": 10.408, "positions_angstrom": {"Al": [[7.43, 6.739, 0.037], [6.441, 1.733, 6.615], [2.17, 6.204, 2.03], [7.177, 8.599, 7.854], [9.752, 5.623, 1.738], [9.84, 9.708, 8.408], [6.331, 9.148, 5.016], [1.486, 3.804, 0.046], [5.965, 9.313, 0.319], [9.229, 3.501, 3.697], [1.798, 8.767, 6.984], [3.678, 1.89, 5.376], [7.101, 0.977, 9.491], [4.847, 4.818, 0.672], [4.366, 2.443, 8.767], [9.404, 8.836, 5.489], [8.973, 2.665, 0.853]], "O": [[6.748, 9.594, 3.201], [7.831, 2.596, 9.895], [6.091, 2.283, 2.846], [8.914, 2.057, 4.675], [6.936, 9.581, 9.258], [5.375, 3.8, 8.02], [2.591, 2.844, 1.397], [1.427, 9.922, 3.366], [1.923, 2.472, 5.136], [8.303, 4.702, 8.486], [3.316, 5.737, 0.61], [2.503, 3.401, 8.999], [5.892, 8.48, 6.67], [7.383, 7.071, 8.694], [4.523, 6.267, 8.048], [8.976, 0.776, 8.851], [0.134, 4.15, 7.825], [8.674, 9.185, 7.082], [2.288, 4.779, 6.403], [8.963, 4.002, 2.011], [1.922, 8.078, 10.386], [6.71, 5.888, 6.39], [6.096, 0.645, 0.638], [8.643, 1.338, 1.908], [3.692, 1.048, 9.776], [4.057, 10.396, 2.476], [3.414, 0.165, 5.181], [0.399, 2.477, 3.216], [0.233, 1.876, 6.961], [6.147, 5.567, 10.202], [5.204, 4.746, 2.358], [0.54, 6.982, 1.937], [1.217, 9.903, 8.381], [9.199, 10.016, 4.148], [3.246, 8.597, 8.024], [4.346, 8.833, 10.357], [7.91, 2.604, 7.012], [6.984, 8.057, 1.087], [7.456, 4.24, 4.267], [3.386, 2.071, 7.17], [8.463, 6.4, 2.853], [10.062, 4.786, 4.593], [9.499, 6.268, 6.713], [4.737, 5.376, 4.929], [3.779, 2.741, 3.608], [1.079, 5.565, 9.624], [2.744, 7.871, 2.533], [1.258, 7.029, 7.563], [5.852, 1.359, 8.232], [0.568, 9.64, 5.981], [1.672, 10.399, 0.66], [1.043, 4.649, 1.64], [7.758, 8.015, 4.875], [6.699, 0.399, 5.484], [4.875, 8.284, 4.412], [9.032, 6.039, 0.159], [10.355, 2.926, 10.16], [9.671, 9.189, 1.511], [10.155, 7.464, 4.627], [9.803, 8.026, 9.06], [4.842, 3.176, 0.056], [2.585, 7.75, 5.539], [5.34, 2.61, 5.509], [2.223, 5.318, 3.665]], "Ta": [[2.836, 9.805, 9.639], [9.196, 2.761, 8.317], [5.566, 3.971, 4.008], [1.081, 8.92, 1.693], [6.458, 5.237, 8.159], [1.746, 3.183, 7.19], [3.342, 9.308, 3.77], [9.895, 6.205, 8.654], [1.993, 3.456, 3.127]], "Zr": [[4.54, 6.991, 6.128], [4.565, 1.775, 1.521], [8.32, 8.393, 2.741], [7.564, 1.008, 3.477], [0.273, 1.011, 4.894], [1.054, 6.167, 5.496], [2.761, 6.731, 9.159], [8.352, 6.019, 5.026]]}}, "structure_relaxed_by_dft": {"cubic_cell_side_angstrom": 10.394, "positions_angstrom": {"Al": [[7.428, 6.725, 0.031], [6.431, 1.728, 6.608], [2.165, 6.205, 2.03], [7.165, 8.583, 7.843], [9.738, 5.617, 1.741], [9.828, 9.701, 8.378], [6.321, 9.135, 5.007], [1.496, 3.796, 0.045], [5.946, 9.288, 0.318], [9.208, 3.497, 3.696], [1.802, 8.759, 6.962], [3.669, 1.882, 5.365], [7.091, 0.969, 9.487], [4.849, 4.813, 0.677], [4.351, 2.441, 8.758], [9.388, 8.826, 5.478], [8.964, 2.656, 0.852]], "O": [[6.727, 9.577, 3.197], [7.815, 2.591, 9.886], [6.079, 2.283, 2.835], [8.894, 2.052, 4.668], [6.924, 9.564, 9.247], [5.358, 3.786, 8.004], [2.575, 2.829, 1.383], [1.417, 9.896, 3.377], [1.922, 2.488, 5.13], [8.304, 4.7, 8.492], [3.316, 5.732, 0.614], [2.523, 3.394, 8.991], [5.884, 8.467, 6.658], [7.375, 7.056, 8.68], [4.54, 6.264, 8.053], [8.959, 0.78, 8.83], [0.14, 4.151, 7.811], [8.655, 9.172, 7.067], [2.306, 4.789, 6.408], [8.961, 3.995, 2.008], [1.907, 8.076, 10.371], [6.703, 5.887, 6.379], [6.093, 0.631, 0.648], [8.633, 1.331, 1.901], [3.702, 1.044, 9.779], [4.045, 10.381, 2.485], [3.402, 0.154, 5.192], [0.392, 2.468, 3.211], [0.234, 1.879, 6.95], [6.15, 5.548, 10.19], [5.191, 4.755, 2.361], [0.534, 6.975, 1.939], [1.223, 9.898, 8.369], [9.189, 10.003, 4.136], [3.25, 8.583, 8.0], [4.332, 8.786, 10.327], [7.891, 2.618, 6.992], [6.974, 8.038, 1.081], [7.45, 4.231, 4.262], [3.387, 2.062, 7.16], [8.452, 6.385, 2.855], [10.053, 4.776, 4.582], [9.487, 6.248, 6.707], [4.722, 5.357, 4.939], [3.77, 2.74, 3.603], [1.101, 5.558, 9.61], [2.739, 7.862, 2.522], [1.269, 7.028, 7.549], [5.85, 1.361, 8.229], [0.557, 9.628, 5.988], [1.674, 0.011, 0.666], [1.05, 4.649, 1.636], [7.751, 8.007, 4.864], [6.693, 0.398, 5.477], [4.872, 8.257, 4.402], [9.03, 6.033, 0.158], [10.341, 2.931, 10.143], [9.643, 9.181, 1.491], [10.147, 7.457, 4.628], [9.794, 8.028, 9.039], [4.84, 3.174, 0.062], [2.575, 7.76, 5.511], [5.331, 2.598, 5.499], [2.213, 5.317, 3.665]], "Ta": [[2.825, 9.797, 9.617], [9.178, 2.768, 8.305], [5.559, 3.958, 4.002], [1.068, 8.922, 1.687], [6.441, 5.225, 8.147], [1.755, 3.183, 7.178], [3.33, 9.277, 3.777], [9.897, 6.199, 8.644], [1.981, 3.453, 3.118]], "Zr": [[4.53, 6.98, 6.119], [4.548, 1.762, 1.51], [8.3, 8.379, 2.728], [7.539, 1.007, 3.465], [0.26, 1.012, 4.889], [1.052, 6.158, 5.486], [2.784, 6.734, 9.158], [8.334, 6.012, 5.026]]}}, "run_times": ["melt and quench on the learned potential PET-MAD-S 1.6 (with VASP's single points, to correct its pressure), 6 runs (97 to 100 atoms): 5,666 to 6,826 s each on 4 vCPUs (AMD EPYC).", "r²SCAN+rVV10 relaxation in VASP, 6 runs (97 to 100 atoms): 208 to 1,193 s each on 16 vCPUs (AMD EPYC, Intel Xeon).", "r²SCAN response to a field in VASP, 4 runs (97 to 100 atoms): 681 to 1,094 s each on 16 vCPUs (AMD EPYC, Intel Xeon).", "r²SCAN+rVV10 force constants in VASP, 4 runs (97 to 100 atoms): 351 to 567 s each on 16 vCPUs (AMD EPYC).", "r²SCAN+rVV10 elastic constants in VASP, 6 runs (97 to 100 atoms): 543 to 970 s each on 16 vCPUs (AMD EPYC, Intel Xeon).", "HSE06 levels in VASP, 4 runs (97 to 100 atoms): 129 to 170 s each on 16 vCPUs (Intel Xeon).", "r²SCAN optical spectrum in VASP, 4 runs (97 to 100 atoms): 385 to 429 s each on 16 vCPUs (AMD EPYC, Intel Xeon)."]}